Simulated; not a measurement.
{"formula": "KAlF4", "space_group": "P4/mbm", "property": "dielectric response", "method": {"name": "r²SCAN perturbation theory, at 0 K", "program": "dft", "known_error": "In our tests against measurements, in r²SCAN, electronic permittivities of main-group and closed-shell compounds were typically 4% too high (65 crystals)."}, "notes": ["The indices and the reflectance, at normal incidence, hold well below the gap and above the vibrations, and the polarisability is by Clausius and Mossotti's relation. A single permittivity is a mean over directions, and the single index and the reflectance follow from the mean electronic permittivity. The principal indices are listed lowest first, and the birefringence is their spread.", "Tensors have x along a and y in the plane of a and b, and a Born tensor is that of the atom at its site's listed position, with a row for each direction of the field. An element's sites are numbered in the structure's order.", "The listed frequencies are harmonic, at Γ and transverse, with each degenerate set given once, and a negative one is imaginary. Stability away from Γ wasn't calculated.", "The remaining notes are on the crystal's structure and ground state.", "The gap of a halide in r²SCAN is typically 25 to 35% too narrow, by our tests."], "structure": {"cell": {"a": 5.023, "c": 6.17}, "sites": [["K", "2c", 0, 0.5, 0.5], ["Al", "2a", 0, 0, 0], ["F", "4e", 0, 0, 0.2866], ["F", "4g", 0.1942, 0.6942, 0]], "relaxed_in": "r²SCAN", "starting_structure": "a measured one from the Crystallography Open Database"}, "values": {"static_permittivity": null, "electronic_permittivity": 1.94, "ionic_permittivity": null, "refractive_index": 1.39, "principal_refractive_indices": [1.385, 1.397, 1.397], "birefringence": 0.011, "reflectance_below_the_gap": 0.027, "electronic_polarisability_Å3_per_formula_unit": 4.43, "static_permittivity_tensor": null, "electronic_permittivity_tensor": [[1.95, 0, 0], [0, 1.95, 0], [0, 0, 1.92]], "born_charges_e": [{"site": "K", "mean": 1.19, "tensor": [[1.18, 0.01, 0], [0.01, 1.18, 0], [0, 0, 1.2]]}, {"site": "Al", "mean": 2.87, "tensor": [[2.95, -0.08, 0], [0.08, 2.95, 0], [0, 0, 2.72]]}, {"site": "F1", "mean": -1.01, "tensor": [[-0.91, 0.01, 0], [-0.01, -0.91, 0], [0, 0, -1.22]]}, {"site": "F2", "mean": -1.02, "tensor": [[-1.16, 0.41, 0], [0.41, -1.16, 0], [0, 0, -0.74]]}], "infrared_active_frequencies_cm-1": [93, 97, 134, 198, 249, 345, 407, 547, 617, 665], "permittivity_that_each_adds": null, "other_optical_frequencies_cm-1": [-39, 55, 190, 224, 245, 273, 346, 383, 472, 472, 543, 648, 657], "highest_polar_longitudinal_frequency_cm-1": 768}, "ground_state": {"method": "r²SCAN", "program": "dft", "energy_above_hull_meV_per_atom": 0, "magnetic_order": "none"}, "notes_on_the_results": {"notes": ["The static permittivity is too unsure to count as a result. A vibration at Γ is imaginary, at 39i cm⁻¹, so in r²SCAN the crystal would distort, unless zero-point motion or heat holds it. The ions' response holds only at a minimum. Moving the atoms along the vibration at 39i cm⁻¹ would lower the space group to P2_1/c or C2/m, or further, depending on how its components are combined. As calculated, the static permittivity would be 7.26 in the plane of a and b and 8.05 along c, with a mean of 7.52.", "The lowest optical vibration's kinetic energy is 100% F, and the highest one's 63% Al and 37% F.", "By site, the lowest vibration's kinetic energy is 56% F1 and 44% F2.", "The structure's symmetry forbids piezoelectricity."]}, "run_times": {"this_property": ["r²SCAN DFPT Γ-point phonons, permittivity and Born charges with their ground state (12 atoms, 64 k-points, further k-points of its own for the field's response): 18 s on 16 vCPUs (AMD EPYC)."]}}